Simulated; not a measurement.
{"formula": "Sr2MgRhO6", "space_group": "I4/m", "property": "surface energy and band edges", "of": {"face": "(1 1 0)", "terminations": ["half a plane of O, with MgRhO2 at 0.26 Å beneath it as cut", "half a plane of O, with Sr2O2 at 1.69 Å beneath it as cut"]}, "method": {"name": "r²SCAN on a slab", "program": "dft"}, "notes": ["The cut leaves half of one plane on each side, and a face that ends in a whole plane can have very different values.", "The cut breaks 25.8 Sr–O (2.61 to 2.98 Å), 4.8 Mg–O (2.03 Å) and 4.8 Rh–O (1.91 Å) bonds per nm², for the two new faces together.", "The slab's two sides differ, so its energy and stress are their means, and any pair of numbers is in the order of the terminations.", "The slab is bare and stoichiometric. A learned potential (PET-OMat) chose its cut.", "The remaining notes are on the crystal's structure and ground state.", "r²SCAN can choose the wrong magnetic order, or give one to a crystal that really has none."], "caution": "Some of these results are doubtful; see the notes after them.", "structure": {"cell": {"a": 5.534, "c": 7.922}, "sites": [["Sr", "4d", 0, 0.5, 0.25], ["Mg", "2a", 0, 0, 0], ["Rh", "2b", 0, 0, 0.5], ["O", "4e", 0, 0, 0.2576], ["O", "8h", 0.2241, 0.2914, 0]], "relaxed_in": "r²SCAN", "starting_structure": "a calculated one from the Alexandria database", "slab": {"atoms": 100, "thickness_A": 19.6, "surface_cell": {"a": 7.83, "b": 7.92, "gamma": 90.0}}}, "values": {"mean_surface_energy_J_per_m2": null, "ionisation_energy_eV": null, "electron_affinity_eV": null}, "ground_state": {"method": "r²SCAN", "program": "dft", "energy_above_hull_meV_per_atom": 0, "magnetic_order": "antiferromagnetic"}, "notes_on_the_results": {"notes": ["As cut, the slab has an electric field inside, from a polar cut or from charge that passes between its sides, and it wasn't relaxed. Another termination of this face needn't have one. Such a field tilts a slab's levels, and makes its energy depend on its thickness. So its figures are unreliable, and none is given as a value.", "The remaining notes are on the crystal's structure and ground state.", "Without a U, the gap in r²SCAN of a compound with moments on an open d shell can be several times too narrow.", "The ground state leaves out spin–orbit coupling, which is strong on Rh, and can change or remove the moments, and with them the order and any gap."], "on_the_method": {"known_error": "None applies, since it gives no value."}}, "run_times": {"this_property": ["The learned potential PET-OMat, first guess at the structure, which DFT may not use (20 atoms): 10 s on 4 vCPUs (AMD EPYC).", "The learned potential PET-OMat, screening and relaxations of candidate slabs, 4 runs: from 57 s (at most 96 atoms, 1 face) to 11 min (at most 200 atoms, 7 faces) on 16 vCPUs (AMD EPYC), summing to 16 min.", "r²SCAN single point, 20 runs (spin-polarised): from 10 s (20 atoms, 180 k-points) to 20 min (100 atoms, 49 k-points, cell with vacuum) on 16 vCPUs (Intel Xeon), summing to 78 min.", "r²SCAN relaxation in a fixed cell, 8 runs (spin-polarised, cell with vacuum): from 51 s (40 atoms, 16 k-points, 6 steps) to 6.4 min (100 atoms, 12 k-points, 6 steps) on 16 vCPUs (Intel Xeon), summing to 23 min.", "HSE06 single point (20 atoms, 32 k-points, spin-polarised): 21 s on 16 vCPUs (AMD EPYC).", "r²SCAN single point with band energies, 2 runs (20 atoms, bands at 1 k-point, spin-polarised): 18 s (32 k-points) and 26 s (72 k-points) on 4 vCPUs (Intel Xeon).", "r²SCAN single point with band energies, 2 runs (100 atoms, spin-polarised, cell with vacuum): 16 min (49 k-points, bands at 16 k-points) and 17 min (18 k-points, bands at 22 k-points) on 16 vCPUs (Intel Xeon).", "HSE06 single point, 3 runs (spin-polarised, cell with vacuum): from 8.1 min (60 atoms, 6 k-points) to 13 min (60 atoms, 9 k-points) on 16 vCPUs (Intel Xeon), summing to 32 min.", "Together these used 49 vCPU-hours.", "These runs were for 4 cuts of its faces together."]}}